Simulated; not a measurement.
{"series": "Core levels after adsorption of the halogens on bare α-Al₂O₃(0001)", "what_changes": "the halogen", "about": "These values are gathered from the members' own records, and the series may have further members that aren't given here. A pair of members is compared in the methods that have both. The methods disagree on it if two put it in opposite orders, each by more than any stated margin, and it's otherwise too close to tell if one is within that margin. Signs are counted likewise. A percentage is null where the mean size is within the margin. Agreement between methods doesn't show that they're right.", "quantities": [{"quantity": "shift from the substrate's own line, of a surface atom that the species has changed, in eV", "methods_and_checks": ["Plane-wave PAW DFT in VASP 6.6.1, as the difference of total energies with and without a core hole, corrected on a surface for the hole's periodic images. Each functional takes the same structure, which r²SCAN+rVV10 in our DFT code relaxed, mostly from a learned potential's proposal. Each element's binding energies are tied to one measured line, so the functionals' agreement on their size shows little, and it's their changes between members that test them. The runs have a frozen core, and on our test molecules r²SCAN's 2p shifts of Al, Si, P and S were on average 6 to 7% larger than all-electron PySCF's, by up to 0.6 eV, and some metals' were off by as large a share or more. A small shift whose initial- and final-state parts nearly cancel can be off by a larger one. A member with unlike atoms of an element gives the sort that its note names. Unless the quantity names an element, that atom can be of another element from one member to the next, as the one that binds comes first. Outside metals each face has its own zero, its vacuum level, so a change of binding energy between faces includes that of their potentials, and spectra wouldn't show it as it stands. Members can differ in their site and coverage, and their own records have the known errors."], "members": [{"member": "Cl2", "note": "2p3/2 of surface Al bonded to 3 O, and to Cl of the species; its sort is unchecked against measurements", "r²SCAN": 0.22, "HSE06": 0.31, "PBEsol": 0.29}, {"member": "Br2", "note": "2p3/2 of surface Al bonded to 3 O, and to Br of the species; its sort is unchecked against measurements", "r²SCAN": 0.17, "HSE06": 0.25, "PBEsol": 0.23}], "agreement": {"margin": 0.1, "all methods": {"on_each_member's_sign": {"agree": 2, "disagree": 0}, "on_each_pair's_order": {"agree": 0, "disagree": 0, "too_close_to_tell": 1}}, "HSE06 against r²SCAN": {"on_each_member's_sign": {"agree": 2, "disagree": 0}, "on_each_pair's_order": {"agree": 0, "disagree": 0, "too_close_to_tell": 1}, "mean_difference": 0.085, "mean_absolute_difference_as_percent_of_the_mean_size": 43.6, "mean_absolute_difference_in_changes_between_members_as_percent_of_their_mean_size": null}, "PBEsol against r²SCAN": {"on_each_member's_sign": {"agree": 2, "disagree": 0}, "on_each_pair's_order": {"agree": 0, "disagree": 0, "too_close_to_tell": 1}, "mean_difference": 0.065, "mean_absolute_difference_as_percent_of_the_mean_size": 33.3, "mean_absolute_difference_in_changes_between_members_as_percent_of_their_mean_size": null}}}]}